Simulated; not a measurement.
{"property": "core-level binding energies and their shifts (XPS)", "surface": "bare β-Si₃N₄(0001)", "species": "SiMe2(NMe2)2 (bis(dimethylamino)dimethylsilane), after a reaction on the surface. It is split into C6H17N2Si (bonded to the surface's N and Si) and H (bonded to the surface's N). Within the adsorbate 1 C–H bond opened.", "structure_from": "r²SCAN+rVV10 in our DFT code relaxed it, after a search with a learned potential. That search was for the whole adsorbate and met this product on the way, so other products may lie lower, and the barrier to it wasn't calculated. In that functional it lies at -5.44 eV from the clean slab and the free adsorbate.", "series": ["Core levels of the products of the adsorption of SiMe2(NMe2)2 on β-Si₃N₄(0001), changing how the surface is ended"], "slab": "The slab was cut from the bulk crystal, with five atomic planes. Its lowest layers are held at the bulk's places, and their cut bonds are capped with H. Its top was annealed with the learned potential PET-MAD-S 1.6, and r²SCAN+rVV10 then chose among several forms. Here its cell has 46 Si, 62 N, 36 H and 6 C in all, on 1.50 nm², which makes 0.67 of the added species per nm². This is the cleaved face, whose threefold Si and twofold N atoms have states in the gap. The crystal's own narrow channels run straight through the slab, to its held back. The clean face is metastable, as a rearranged form of a slab of 123 atoms lies about 1.5 eV lower in r²SCAN+rVV10.", "definition": "A binding energy is the energy that takes one electron out of that atom's core shell, with the other electrons relaxed and the nuclei held, as in the main line of an X-ray photoelectron spectrum (XPS). It counts from the clean face's vacuum level, with the substrate's own lines held where they are on the clean face, as spectra are aligned in practice. A measured spectrum counts from the sample's Fermi level, and so lies several eV lower, so it's the distances between the lines here, the substrate's included, that compare with one. A shift is this line less the other, so that a positive one is a higher binding energy. Its initial-state part is the change in the depth of the shell's Kohn–Sham level without a hole, and its final-state part is the rest, which is negative where the hole is better screened. Satellites, multiplets and vibrations are left out.", "method": "Plane-wave PAW DFT in VASP 6.6.1, in r²SCAN, HSE06 and PBEsol, all on that one structure, with a cutoff of 450 eV, real-space projectors, Gaussian smearing of 0.05 eV, the Γ point, and the Coulomb kernel cut off across the vacuum. The PAW files are Si_GW, N_GW, H and C. Each energy is the difference of two self-consistent total energies, with and without the hole (ΔSCF). The hole is spherical and has no spin, and the rest of the core is frozen. The runs have no spin. The electron leaves the slab. Our own classical correction turns the thin slab, with a hole in every cell, into a thick solid with one hole. It treats the hole as a charge in a layered dielectric (after Komsa and Pasquarello, Phys. Rev. Lett. 110, 095505, 2013), whose permittivity is the slab's own answer to a field in r²SCAN. With a hole the bands' fillings are held, with few or no empty bands, so VASP's warnings of too few bands and of their order are expected. The energy is minimised until a step gains under 3 meV, or for at most 16 steps (twice, if those still gain over 30), in PBEsol from the ground state's orbitals, and then in each other functional from the last one's. That aims at the state which grows out of the ground state, though where the hole pulls an empty level down, electrons can drift into it. Charges are Bader's, from critic2, and count the hole's own. They're only a rough guide to a shift, since a hole makes its atom's basin swell, and the border between two atoms of one element moves easily. So a species' gain of Bader electrons overstates what the hole draws from the slab, most of all where its atom is bonded to the surface. A bond here is a distance within about 0.4 Å of the sum of two covalent radii. For H that is 0.3 Å, so a line's fragment may be named without an H that bridges to the surface.", "scale": "The calculation gives only differences, so each functional is made to match one measured line of each element, which no shift depends on: Si 2p3/2 at 107.1 eV in SiH4 gas (our estimate from the 107.3 eV that Ozaki et al., 2016 give for Si 2p, which we take for the doublet's centre); N 1s at 405.52 eV in NH3 gas (as given by Jana and Herbert, 2023); C 1s at 290.84 eV in CH4 gas (as given by Wang and Chong, 2025).", "known_errors": "Our lab check was on OH, water and small molecules on oxides, half of them on TiO₂. r²SCAN missed 14 measured shifts between two lines of one element in one sample by 0.30 eV on average, or 11% of their mean size (HSE06 by 0.31 eV and PBEsol by 0.29 eV), and by 1.1 at most, and had the right sign in 14 of the 14 of 0.2 eV or more. It missed 4 distances between lines of unlike elements by 0.34 eV on average, or 0.16% (HSE06 by 0.26 eV and PBEsol by 0.53 eV), and by 0.5 at most. That met our own marks. It had no case like this one, with such a species on this sort of substrate, so these values' errors may be larger. On the molecules by which we chose the PAW files, r²SCAN's shifts differed on average from those of all-electron PySCF, whose whole core relaxes, by 0.18 eV for Si (7%; 6 molecules; 0.11 eV in the final-state part alone), 0.04 eV for N (1%; 8 molecules; 0.02 eV in the final-state part alone) and 0.05 eV for C (1%; 10 molecules; 0.03 eV in the final-state part alone). In tests on a few insulators and semiconductors, a line moved by 0.03 eV on average and 0.16 at most with the holes twice as far apart, at the same coverage (21 holes, in PBEsol); by 0.03 eV on average and 0.10 at most with a thicker slab (9 holes, in PBEsol); by 0.01 eV on average and 0.08 at most with a finer k-mesh (15 holes, in PBEsol); by 0.03 eV on average and 0.13 at most with a cutoff of 600 eV and exact projectors (9 holes, in r²SCAN). Between our thin slabs of one compound, the distance of the substrate's own lines from each other varies by up to about 0.4 eV (0.7 in SrTiO₃). No shift of a surface species from a free molecule was checked against measurements, and such a one also has the error of the face's vacuum level. The lines are for this coverage, and include the field of the species in the other cells. In three PBEsol tests outside metals, a quarter of the coverage moved a line by 0.14 to 0.37 eV, or 14 to 27% of the species' change to the vacuum level. A line also depends on its structure: bonds 0.02 Å shorter moved one molecule's Hf 4f by 0.22 eV.", "substrate": {"about": "Its own lines are of a hole on one atom near the clean slab's middle, which is only 3 Å under its outermost atoms, moved by their initial-state shifts to the mean of that element's atoms there.", "binding_energy_eV": {"Si 2p3/2": {"r²SCAN": 106.81, "HSE06": 106.81, "PBEsol": 106.73}, "N 1s": {"r²SCAN": 402.64, "HSE06": 402.66, "PBEsol": 402.81}}, "standard_deviation_of_those_atoms'_levels_in_r²SCAN_eV": {"Si": 0.15, "N": 0.25}, "electronic_permittivity_in_the_slab's_middle_in_r²SCAN": 4.3, "change_of_the_vacuum_level_from_the_clean_face's_in_r²SCAN_eV": -1.37}, "lines": [{"line": "Si 2p3/2", "atom": "Si1", "which_is": "Si in C6H17N2Si, bonded to 2 C and 2 N, and to N of the surface", "atoms_like_it_with_itself": 1, "bond_lengths_ang": {"C": [1.91, 1.96], "N": [2.06, 2.14], "surface N": [1.89]}, "height_over_the_clean_face's_outermost_heavy_atom_ang": 1.3, "binding_energy_eV": {"r²SCAN": 107.59, "HSE06": 107.69, "PBEsol": 107.51}, "shifts": [{"from": "the substrate's own line", "eV": {"r²SCAN": 0.78, "HSE06": 0.88, "PBEsol": 0.79}, "initial-state_part_in_r²SCAN_eV": 0.98, "final-state_part_in_r²SCAN_eV": -0.2}, {"from": "free SiMe2(NMe2)2's Si bonded to 2 N and 2 C", "eV": {"r²SCAN": 1.65, "HSE06": 1.72, "PBEsol": 1.61}, "initial-state_part_in_r²SCAN_eV": 3.21, "final-state_part_in_r²SCAN_eV": -1.56}], "in_r²SCAN": {"bader_charge_without_and_with_the_hole_e": [2.77, 1.84], "species'_gain_of_bader_electrons_with_the_hole": 0.48, "correction_for_the_hole's_images_already_included_eV": 2.12}}, {"line": "N 1s", "atom": "N2", "which_is": "N in C6H17N2Si, bonded to 2 C and Si, and to Si of the surface", "atoms_like_it_with_itself": 1, "bond_lengths_ang": {"C": [1.49, 1.5], "Si": [2.14], "surface Si": [1.8]}, "height_over_the_clean_face's_outermost_heavy_atom_ang": 1.4, "binding_energy_eV": {"r²SCAN": 405.11, "HSE06": 405.15, "PBEsol": 405.25}, "shifts": [{"from": "the substrate's own line", "eV": {"r²SCAN": 2.47, "HSE06": 2.49, "PBEsol": 2.44}, "initial-state_part_in_r²SCAN_eV": 2.28, "final-state_part_in_r²SCAN_eV": 0.19}, {"from": "free SiMe2(NMe2)2's N bonded to 2 C and Si", "eV": {"r²SCAN": 1.46, "HSE06": 1.47, "PBEsol": 1.44}, "initial-state_part_in_r²SCAN_eV": 3.01, "final-state_part_in_r²SCAN_eV": -1.55}], "in_r²SCAN": {"bader_charge_without_and_with_the_hole_e": [-1.58, -1.36], "species'_gain_of_bader_electrons_with_the_hole": 0.23, "correction_for_the_hole's_images_already_included_eV": 2.12}}, {"line": "N 1s", "atom": "N3", "which_is": "N in C6H17N2Si, bonded to 2 C and Si, and to Si of the surface", "atoms_like_it_with_itself": 1, "bond_lengths_ang": {"C": [1.5, 1.5], "Si": [2.06], "surface Si": [1.81]}, "height_over_the_clean_face's_outermost_heavy_atom_ang": 1.4, "binding_energy_eV": {"r²SCAN": 405.78, "HSE06": 405.83, "PBEsol": 405.89}, "shifts": [{"from": "the substrate's own line", "eV": {"r²SCAN": 3.14, "HSE06": 3.17, "PBEsol": 3.07}, "initial-state_part_in_r²SCAN_eV": 2.88, "final-state_part_in_r²SCAN_eV": 0.26}, {"from": "free SiMe2(NMe2)2's N bonded to 2 C and Si", "eV": {"r²SCAN": 2.12, "HSE06": 2.15, "PBEsol": 2.07}, "initial-state_part_in_r²SCAN_eV": 3.61, "final-state_part_in_r²SCAN_eV": -1.49}], "in_r²SCAN": {"bader_charge_without_and_with_the_hole_e": [-1.58, -1.36], "species'_gain_of_bader_electrons_with_the_hole": 0.23, "correction_for_the_hole's_images_already_included_eV": 2.12}}, {"line": "C 1s", "atom": "C4", "which_is": "C in C6H17N2Si, bonded to 2 H and Si, and to Si of the surface", "atoms_like_it_with_itself": 1, "bond_lengths_ang": {"H": [1.09, 1.1], "Si": [1.96], "surface Si": [1.89]}, "height_over_the_clean_face's_outermost_heavy_atom_ang": 1.2, "binding_energy_eV": {"r²SCAN": 289.27, "HSE06": 289.34, "PBEsol": 289.42}, "shifts": [{"from": "free SiMe2(NMe2)2's C bonded to 3 H and Si", "eV": {"r²SCAN": -0.3, "HSE06": -0.26, "PBEsol": -0.21}, "initial-state_part_in_r²SCAN_eV": 1.54, "final-state_part_in_r²SCAN_eV": -1.84}], "in_r²SCAN": {"bader_charge_without_and_with_the_hole_e": [-1.29, -1.62], "species'_gain_of_bader_electrons_with_the_hole": 0.29, "correction_for_the_hole's_images_already_included_eV": 2.08}}, {"line": "C 1s", "atom": "C5", "which_is": "C in C6H17N2Si, bonded to 3 H and N", "atoms_like_it_with_itself": 1, "bond_lengths_ang": {"H": [1.09, 1.09, 1.09], "N": [1.49]}, "height_over_the_clean_face's_outermost_heavy_atom_ang": 1.9, "binding_energy_eV": {"r²SCAN": 290.67, "HSE06": 290.68, "PBEsol": 290.67}, "shifts": [{"from": "free SiMe2(NMe2)2's C bonded to 3 H and N", "eV": {"r²SCAN": -0.37, "HSE06": -0.37, "PBEsol": -0.35}, "initial-state_part_in_r²SCAN_eV": 0.9, "final-state_part_in_r²SCAN_eV": -1.27}], "in_r²SCAN": {"bader_charge_without_and_with_the_hole_e": [0.21, -0.8], "species'_gain_of_bader_electrons_with_the_hole": 0.18, "correction_for_the_hole's_images_already_included_eV": 2.16}}, {"line": "C 1s", "atom": "C6", "which_is": "C in C6H17N2Si, bonded to 3 H and N", "atoms_like_it_with_itself": 3, "bond_lengths_ang": {"H": [1.09, 1.09, 1.09], "N": [1.5]}, "height_over_the_clean_face's_outermost_heavy_atom_ang": 2.4, "binding_energy_eV": {"r²SCAN": 291.65, "HSE06": 291.68, "PBEsol": 291.61}, "shifts": [{"from": "free SiMe2(NMe2)2's C bonded to 3 H and N", "eV": {"r²SCAN": 0.61, "HSE06": 0.63, "PBEsol": 0.6}, "initial-state_part_in_r²SCAN_eV": 1.84, "final-state_part_in_r²SCAN_eV": -1.23}], "in_r²SCAN": {"bader_charge_without_and_with_the_hole_e": [0.31, -0.8], "species'_gain_of_bader_electrons_with_the_hole": 0.17, "range_of_the_like_atoms'_initial-state_shifts_from_this_one_eV": [-0.18, 0.39], "correction_for_the_hole's_images_already_included_eV": 2.22}}, {"line": "C 1s", "atom": "C7", "which_is": "C in C6H17N2Si, bonded to 3 H and Si", "atoms_like_it_with_itself": 1, "bond_lengths_ang": {"H": [1.09, 1.09, 1.09], "Si": [1.91]}, "height_over_the_clean_face's_outermost_heavy_atom_ang": 3.2, "binding_energy_eV": {"r²SCAN": 289.95, "HSE06": 289.99, "PBEsol": 290.02}, "shifts": [{"from": "free SiMe2(NMe2)2's C bonded to 3 H and Si", "eV": {"r²SCAN": 0.37, "HSE06": 0.39, "PBEsol": 0.39}, "initial-state_part_in_r²SCAN_eV": 1.59, "final-state_part_in_r²SCAN_eV": -1.22}], "in_r²SCAN": {"bader_charge_without_and_with_the_hole_e": [-0.65, -1.36], "species'_gain_of_bader_electrons_with_the_hole": 0.22, "correction_for_the_hole's_images_already_included_eV": 2.32}}, {"line": "Si 2p3/2", "atom": "Si8", "which_is": "surface Si bonded to 3 N, and to N of the species", "atoms_like_it_with_itself": 2, "bond_lengths_ang": {"N": [1.71, 1.73, 1.79], "species N": [1.8]}, "height_over_the_clean_face's_outermost_heavy_atom_ang": -0.2, "binding_energy_eV": {"r²SCAN": 107.52, "HSE06": 107.56, "PBEsol": 107.4}, "shifts": [{"from": "the substrate's own line", "eV": {"r²SCAN": 0.71, "HSE06": 0.75, "PBEsol": 0.68}, "initial-state_part_in_r²SCAN_eV": 0.74, "final-state_part_in_r²SCAN_eV": -0.03}], "in_r²SCAN": {"bader_charge_without_and_with_the_hole_e": [3.05, 2.92], "range_of_the_like_atoms'_initial-state_shifts_from_this_one_eV": [0.0, 0.12], "correction_for_the_hole's_images_already_included_eV": 1.96}}, {"line": "N 1s", "atom": "N9", "which_is": "surface N bonded to 2 Si, and to Si of the species", "atoms_like_it_with_itself": 1, "bond_lengths_ang": {"Si": [1.73, 1.83], "species Si": [1.89]}, "height_over_the_clean_face's_outermost_heavy_atom_ang": -0.1, "binding_energy_eV": {"r²SCAN": 403.17, "HSE06": 403.22, "PBEsol": 403.31}, "shifts": [{"from": "the substrate's own line", "eV": {"r²SCAN": 0.53, "HSE06": 0.56, "PBEsol": 0.5}, "initial-state_part_in_r²SCAN_eV": 0.72, "final-state_part_in_r²SCAN_eV": -0.19}], "in_r²SCAN": {"bader_charge_without_and_with_the_hole_e": [-2.25, -1.69], "correction_for_the_hole's_images_already_included_eV": 1.98}}, {"line": "N 1s", "atom": "N10", "which_is": "surface N bonded to H and 2 Si", "atoms_like_it_with_itself": 1, "bond_lengths_ang": {"H": [1.01], "Si": [1.68, 1.73]}, "height_over_the_clean_face's_outermost_heavy_atom_ang": -0.3, "binding_energy_eV": {"r²SCAN": 403.6, "HSE06": 403.61, "PBEsol": 403.7}, "shifts": [{"from": "the substrate's own line", "eV": {"r²SCAN": 0.97, "HSE06": 0.95, "PBEsol": 0.89}, "initial-state_part_in_r²SCAN_eV": 0.47, "final-state_part_in_r²SCAN_eV": 0.5}], "in_r²SCAN": {"bader_charge_without_and_with_the_hole_e": [-1.97, -1.54], "correction_for_the_hole's_images_already_included_eV": 1.92}}, {"line": "Si 2p3/2", "atom": "Si11", "which_is": "surface Si bonded to 3 N, and to C of the species", "atoms_like_it_with_itself": 1, "bond_lengths_ang": {"N": [1.63, 1.77, 1.88], "species C": [1.89]}, "height_over_the_clean_face's_outermost_heavy_atom_ang": -0.2, "binding_energy_eV": {"r²SCAN": 106.14, "HSE06": 106.17, "PBEsol": 106.12}, "shifts": [{"from": "the substrate's own line", "eV": {"r²SCAN": -0.67, "HSE06": -0.64, "PBEsol": -0.6}, "initial-state_part_in_r²SCAN_eV": -0.6, "final-state_part_in_r²SCAN_eV": -0.07}], "in_r²SCAN": {"bader_charge_without_and_with_the_hole_e": [2.96, 2.59], "correction_for_the_hole's_images_already_included_eV": 1.94}}], "agreement_of_the_functionals": {"shifts_whose_sign_they_agree_on": 14, "shifts_whose_sign_they_disagree_on": 0, "their_mean_span": "0.07 eV, or 6% of the shifts' mean size"}, "clean_face's_top_atoms'_binding_energies_in_r²SCAN_eV": ["N bonded to 3 Si, 0.0 Å deep: 404.16", "Si bonded to 3 N, 0.5 Å deep: 107.24", "N bonded to 2 Si, 0.2 Å deep: 401.74", "Si bonded to 4 N, 1.6 Å deep: 106.64", "N bonded to 3 Si, 1.7 Å deep: 402.12", "N bonded to 3 Si, 1.7 Å deep: 402.98"], "structure": {"about": "In Å, with z along the outward normal. The atoms with lines are numbered, and the rest of the species and the slab's nearest atoms follow.", "cell_ang": [[13.158, 0.0, 0.0], [-6.579, 11.395, 0.0], [0.0, 0.0, 21.0]], "atoms": ["Si1 0.00 0.00 0.00", "N2 -0.29 -2.12 0.08", "N3 1.11 1.73 0.02", "C4 -1.84 0.67 -0.09", "C5 -1.59 -2.70 0.52", "C6 0.72 -2.69 1.03", "C7 0.12 -0.08 1.91", "Si8 0.42 -2.18 -1.56", "N9 1.09 -0.59 -1.42", "N10 -0.78 2.85 -1.66", "Si11 -3.01 0.32 -1.53", "H -1.84 1.66 0.35", "H -2.29 0.02 0.68", "H -0.61 -0.80 2.25", "H -0.21 0.87 2.32", "H 1.07 -0.34 2.37", "H -1.52 -3.78 0.52", "H -1.79 -2.35 1.54", "H -2.38 -2.38 -0.16", "H 0.39 -2.51 2.05", "H 1.70 -2.25 0.88", "H 0.79 -3.77 0.89", "C 2.50 1.33 0.42", "C 0.68 2.72 1.07", "H 2.98 0.74 -0.35", "H 2.43 0.75 1.35", "H 3.11 2.21 0.59", "H -0.40 2.85 1.05", "H 1.16 3.68 0.89", "H 0.98 2.36 2.04", "H -1.25 3.39 -0.95", "N -2.78 -1.28 -1.72", "Si 0.88 2.58 -1.56", "N -0.44 -2.24 -3.05", "Si -1.80 2.70 -3.05", "N -2.74 1.26 -3.00", "N 1.59 -3.52 -1.45", "Si 1.95 0.09 -2.88", "N -4.88 0.31 -1.29", "N 1.64 4.15 -1.36", "N 4.05 2.71 -1.56", "N -0.84 -4.95 -1.58", "N 3.70 0.25 -2.85", "N -2.80 4.09 -3.00", "N 1.33 1.72 -2.97", "Si 0.74 -4.97 -1.85", "N -0.82 2.65 -4.50", "Si -2.19 -2.00 -3.04", "Si 0.53 -2.14 -4.48", "Si -3.25 0.45 -4.46", "N -0.36 5.43 -3.05", "N 1.52 -0.70 -4.41", "Si -5.72 -1.11 -1.81", "Si 3.29 4.09 -1.82"]}, "run_times": ["the ground state of a slab in VASP, in PBEsol and then r²SCAN and then HSE06, with its answer to a field (150 atoms): 1,584 s on 16 vCPUs (AMD EPYC).", "a core hole of a slab in VASP, in PBEsol and then r²SCAN and then HSE06, 11 runs (150 atoms): 657 to 1,152 s each on 16 vCPUs (AMD EPYC, Intel Xeon)."]}